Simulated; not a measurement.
{"formula": "ZnGa2Te4", "space_group": "P-42m", "property": "Seebeck coefficient against doping and temperature", "of": {"carriers": "holes"}, "method": {"name": "Boltzmann equation at a constant relaxation time, on r²SCAN's bands with spin–orbit coupling and without rVV10", "program": "The DFT code and BoltzTraP2 26.3.1", "known_error": "In our tests on 18 doped crystals with gaps under 1 eV in r²SCAN, it missed 76 measured coefficients by 24 μV/K in the median, and nine in ten by under 100."}, "notes": ["BoltzTraP2 interpolated the bands from 177 k-points that symmetry leaves distinct, and misses further points near the edges by about 1 meV.", "Each mass is that of one parabolic band with as many holes and the same conductivity or Seebeck coefficient. Those are of the holes alone, and count the undoped crystal's own among them.", "The values without an axis are for grains of all orientations side by side.", "While one sign of carrier conducts, the coefficient depends on how the relaxation time changes with energy, and not on its length. The second set of values has scattering in proportion to the density of states, which in doped crystals missed measurements by more, nearly always falling short, and sometimes had the wrong sign.", "Doping only moves the Fermi level in the static crystal's bands, which is crude at 10²¹ per cm³. Phonon drag and polarons are left out, and whether the crystal can be so doped or so heated isn't calculated.", "The remaining notes are on the crystal's structure and ground state.", "Without spin–orbit coupling, a narrow gap in r²SCAN+rVV10 of a compound of Sb, Te, Hg or Tl can be too wide as well as too narrow.", "With spin–orbit coupling a gap in r²SCAN+rVV10 is usually too narrow, so it needn't be nearer the real one than the gap without."], "caution": "Some of these results are doubtful; see the notes after them.", "values": {"net_doping_per_cm3": [1e+18, 1e+19, 1e+20, 1e+21], "seebeck_coefficient_microvolt_per_K": {"300 K": [461, 276, 128, 40], "600 K": [586, 392, 210, 81], "900 K": [242, 450, 268, 117]}, "seebeck_coefficient_with_scattering_by_density_of_states_microvolt_per_K": {"300 K": [342, 167, 75, 13], "600 K": [483, 294, 136, 27], "900 K": [-41, 348, 184, 47]}, "seebeck_coefficient_by_axis_microvolt_per_K": {"a": {"300 K": [454, 271, 128, 42], "600 K": [586, 391, 211, 84], "900 K": [271, 453, 271, 122]}, "c": {"300 K": [478, 288, 128, 38], "600 K": [588, 393, 208, 75], "900 K": [185, 444, 263, 107]}}, "conductivity_over_relaxation_time_1e18_per_ohm_m_s": {"300 K": [0.046, 0.45, 4.2, 38], "600 K": [0.042, 0.42, 4.1, 37], "900 K": [0.07, 0.41, 4.0, 35]}, "conductivity_over_relaxation_time_by_axis_1e18_per_ohm_m_s": {"a": {"300 K": [0.049, 0.46, 4.3, 39], "600 K": [0.043, 0.43, 4.2, 39], "900 K": [0.07, 0.41, 4.1, 37]}, "c": {"300 K": [0.041, 0.41, 4.2, 36], "600 K": [0.041, 0.41, 4.0, 34], "900 K": [0.071, 0.39, 3.8, 32]}}, "undoped_seebeck_coefficient_microvolt_per_K": {"600 K": -296, "900 K": -214}, "undoped_seebeck_coefficient_with_scattering_by_density_of_states_microvolt_per_K": {"600 K": -499, "900 K": -361}, "undoped_seebeck_coefficient_by_axis_microvolt_per_K": {"a": {"600 K": -249, "900 K": -186}, "c": {"600 K": -374, "900 K": -263}}, "undoped_conductivity_over_relaxation_time_1e18_per_ohm_m_s": {"600 K": 0.0028, "900 K": 0.069}, "undoped_conductivity_over_relaxation_time_by_axis_1e18_per_ohm_m_s": {"a": {"600 K": 0.0026, "900 K": 0.066}, "c": {"600 K": 0.0031, "900 K": 0.076}}, "undoped_carriers_of_each_sign_per_cm3": {"600 K": 2e+16, "900 K": 5.3e+17}, "fermi_level_below_the_valence_band_top_eV": {"300 K": [-0.06, 0.0, 0.09, 0.33], "600 K": [-0.2, -0.08, 0.06, 0.31], "900 K": [-0.35, -0.18, 0.01, 0.29]}, "conductivity_mass_in_electron_masses": {"300 K": [0.61, 0.63, 0.66, 0.74], "600 K": [0.66, 0.67, 0.68, 0.76], "900 K": [0.7, 0.7, 0.71, 0.8]}, "seebeck_mass_in_electron_masses": {"300 K": [0.78, 0.84, 1.1, 1.4], "600 K": [1.0, 1.1, 1.1, 1.4], "900 K": [1.2, 1.2, 1.2, 1.5]}, "highest_power_factor_over_relaxation_time_1e10_W_per_m_K2_s": {"300 K": 7.2, "600 K": 25, "900 K": 49}, "doping_at_that_power_factor_per_cm3": {"300 K": 2e+20, "600 K": 1e+21, "900 K": 1e+21}, "seebeck_coefficient_at_that_power_factor_microvolt_per_K": {"300 K": 103, "600 K": 81, "900 K": 117}, "with_a_coefficient_of_at_least_100_microvolt_per_K": {"highest_power_factor_over_relaxation_time_1e10_W_per_m_K2_s": {"600 K": 24}, "doping_at_that_power_factor_per_cm3": {"600 K": 6e+20}, "seebeck_coefficient_at_that_power_factor_microvolt_per_K": {"600 K": 100}}, "gap_of_these_bands_eV": 0.76}, "structure": {"cell": {"a": 5.906, "c": 6.006}, "sites": [["Zn", "1a", 0, 0, 0], ["Ga", "2f", 0.5, 0, 0.5], ["Te", "4n", 0.2679, 0.2679, 0.2324]], "relaxed_in": "r²SCAN+rVV10", "starting_structure": "a calculated one from the Alexandria database"}, "ground_state": {"method": "r²SCAN+rVV10", "program": "dft", "energy_above_hull_meV_per_atom": 7, "magnetic_order": "none"}, "notes_on_the_results": {"notes": ["The undoped crystal's own electrons and holes change the coefficient by 10 μV/K or more up to 10¹⁸ per cm³ at 900 K, and the second set's often at heavier doping and lower temperature too. Those values hang on the gap, and on giving electrons and holes the same relaxation time. r²SCAN usually makes a gap too narrow. HSE06 gives these bands a gap of 1.08 eV.", "The bands have a gap of 0.76 eV, against a gap of 1.03 eV without spin–orbit coupling.", "Within 0.3 eV of their top, the valence bands have maxima at Γ (one valley) and at Γ (one valley, 0.07 eV lower).", "The undoped values hang on the gap, and the coefficient above all on the assumption that electrons and holes have the same relaxation time. At 600 K they hold only for a perfect crystal, since a real one's defects can outnumber so few carriers. At 300 K the gap is too wide for the sums to give them.", "The highest power factor is sought among the dopings of 10¹⁷ to 10²¹ per cm³ that give the coefficient the carriers' own sign, and leave the Fermi level within 0.5 eV of the gap. At 600 and 900 K it is still rising at one of those limits. At 600 K its coefficient is under 100 μV/K in size, so the carriers' own conduction of heat would leave a poor thermoelectric.", "The remaining notes are on the crystal's structure and ground state.", "The crystal lies 7 meV per atom above another structure of this formula, one from the Materials Project in space group I-4."]}, "run_times": {"this_property": ["r²SCAN single point, 2 runs (7 atoms): 7 s (48 k-points) and 12 s (192 k-points) on 4 vCPUs (AMD EPYC).", "r²SCAN single point with band energies, 5 runs (7 atoms, 48 k-points): from 7 s (bands at 7 k-points) to 15 s (bands at 54 k-points) on 4 vCPUs (AMD EPYC), summing to 45 s.", "r²SCAN+SOC single point with band energies, 3 runs (7 atoms, 48 k-points): from 21 s (bands at 30 k-points) to 36 s (bands at 90 k-points) on 16 vCPUs (Intel Xeon), summing to 79 s.", "r²SCAN+SOC single point with band energies (7 atoms, 48 k-points, bands at 6 k-points): 31 s on 4 vCPUs (Intel Xeon).", "BoltzTraP2, band interpolation and Boltzmann transport (7 atoms, 10 bands, 177 irreducible k-points): 9 s on 4 vCPUs (Intel Xeon).", "BoltzTraP2, band interpolation and search for valleys (7 atoms, 10 bands, 177 irreducible k-points): 7 s on 4 vCPUs (Intel Xeon).", "Together these used 28 vCPU-minutes."]}}